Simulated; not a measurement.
{"formula": "Ra2La2MnW2O12", "space_group": "R-3m", "property": "effective masses", "method": {"name": "r²SCAN+U without spin–orbit coupling or phonons, as the bare bands' conductivity masses, averaged over each edge's carriers at 300 K", "program": "The DFT code and BoltzTraP2 26.3.1"}, "notes": ["A carrier's mass is the harmonic mean over directions.", "The distance to the next band is the least at one k-point, among the states within 0.1 eV of the edge.", "The masses are averaged over magnetic domains.", "Spin–orbit coupling on its heavy atoms can change the masses markedly.", "The moments are held in their order, which a real crystal may have lost at 300 K. Another order, even of nearly the same energy, can halve or double a heavy mass.", "Values are capped at 50 mₑ. A heavier mass is only rough, and the interpolation's noise can make it far too light.", "These masses can depend strongly on the U, and with the same U two codes differed by a quarter in one of our tests. Real carriers in such a crystal may hop as small polarons, which are left out.", "The remaining notes are on the crystal's structure and ground state.", "Nearly all the compounds of Ra from which the hull is built are copies of like elements' compounds, so a missing competing phase is likelier than usual.", "In our tests on oxides of divalent Mn or Ni, the gap in r²SCAN with a U was mostly too narrow, by up to 1.8 eV.", "r²SCAN+U can choose the wrong magnetic order, or give one to a crystal that really has none."], "caution": "Some of these results are doubtful; see the notes after them.", "structure": {"cell": {"a": 5.767, "c": 27.847}, "sites": [["Ra", "6c", 0, 0, 0.1331], ["La", "6c", 0, 0, 0.2953], ["Mn", "3a", 0, 0, 0], ["W", "6c", 0, 0, 0.4182], ["O", "18h", 0.1508, 0.8492, 0.6289], ["O", "18h", 0.164, 0.836, 0.4491]], "relaxed_in": "r²SCAN+U (U = 1.7 eV on Mn and 3 eV on W)", "starting_structure": "a guess, made by putting other elements into another crystal's structure, with its cell estimated from like compounds, by learned potentials and a fit to DFT's volumes"}, "values": {"electron_mass_mₑ": 2.6, "electron_masses_by_direction_mₑ": {"in the ab plane": 2.0, "along c": 5.9}, "electron_density_of_states_mass_mₑ": 3.7, "effective_density_of_conduction_states_at_300_K_per_cm3": 1.8e+20, "distance_to_the_next_conduction_band_of_its_spin_eV": 0.05, "hole_mass_mₑ": 3.5, "hole_masses_by_direction_mₑ": {"in the ab plane": 2.3, "along c": "over 50"}, "hole_density_of_states_mass_mₑ": 7.0, "effective_density_of_valence_states_at_300_K_per_cm3": 4.6e+20, "distance_to_the_next_valence_band_of_its_spin_eV": 0.05}, "ground_state": {"method": "r²SCAN+U", "program": "dft", "energy_above_hull_meV_per_atom": 35, "magnetic_order": "antiferromagnetic"}, "notes_on_the_results": {"notes": ["Holes: 2.31 mₑ in the ab plane and 2400 along c, with a harmonic mean of 3.46. Their density-of-states mass, with all bands and valleys, is 7.00 mₑ. At the edge's own wavevector, the next band of its spin lies 0.23 eV lower. Among the states within 0.1 eV of the edge, that vertical distance falls to about 0.05 eV.", "The magnetic cell is twice as large as the crystal's primitive cell. That folds the bands, so the next band can be the same one, brought from another wavevector."], "on_the_method": {"known_error": "We have no test on magnets or on bands as narrow as its holes', whose masses depend strongly on the functional and the U, and whose real carriers often hop as small polarons."}}, "run_times": {"this_property": ["r²SCAN+U single point with band energies, 6 runs (38 atoms, 100 k-points, spin-polarised): from 71 s (bands at 39 k-points) to 14 min (bands at 320 k-points) on 16 vCPUs, summing to 44 min.", "BoltzTraP2, band interpolation and Boltzmann transport (38 atoms, 22 bands, 532 irreducible k-points): 7 s on 4 vCPUs (Intel Xeon).", "Together these used 12 vCPU-hours."]}}